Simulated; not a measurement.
{"formula": "Ba2Zr6BCl17", "space_group": "I4/m", "property": "lattice thermal conductivity", "of": {"temperature_K": 600}, "method": {"name": "the phonons' Boltzmann equation with three-phonon, four-phonon and isotope scattering, and wave-like tunnelling between branches, on forces from r²SCAN+rVV10", "program": "The DFT code, phono3py 4.13 and FourPhonon 1.3, with our own scripts for the force constants", "known_error": "In our test of r²SCAN near 300 K on 7 crystals with such strongly damped phonons, it was typically a factor of 1.4 from the measured value, and mostly too low."}, "notes": ["The conductivity is a mean over directions, for the perfect lattice as it is at 0 K, whether or not that survives to this temperature.", "The force constants were fitted to the forces in 54 randomly displaced supercells, with Born charges found by perturbation theory with r²SCAN.", "The strongest bonds set the cubic forces' share, which says little of a loosely held atom.", "The carriers' medians are weighted by the heat that each mode carries, and that of the free path needn't be the product of the other two. These medians follow whichever modes still carry the heat, so more scattering can raise them.", "Branches are counted from the lowest at each wavevector.", "The phonons' mesh has 250 wavevectors, and a listed mode's share of the heat is that of all its equivalent wavevectors together. The modes nearest Γ also stand for the longer waves that the mesh misses, so their shares, and those of the lowest frequencies, depend on the mesh. The four-phonon rates are sampled at random, so the lifetime and share of a mode that is scattered mostly that way can be far off.", "Tunnelling between branches is in the conductivity, and is left out of the shares of the heat and of the medians.", "An element's sites are numbered in the order in which the structure lists them.", "Wavevectors q are in the reciprocal axes of the conventional cell.", "The remaining notes are on the crystal's structure and ground state.", "The gap of a halide in r²SCAN+rVV10 is typically 25 to 35% too narrow, by our tests."], "caution": "Some of these results are doubtful; see the notes after them.", "structure": {"cell": {"a": 11.404, "c": 9.893}, "sites": [["Ba", "4d", 0, 0.5, 0.25], ["Zr", "4e", 0, 0, 0.2342], ["Zr", "8h", 0.0741, 0.187, 0], ["B", "2a", 0, 0, 0], ["Cl", "2b", 0, 0, 0.5], ["Cl", "8h", 0.1249, 0.7106, 0], ["Cl", "8h", 0.1444, 0.4093, 0], ["Cl", "16i", 0.0827, 0.2088, 0.2557]], "relaxed_in": "r²SCAN+rVV10", "starting_structure": "a measured one from the Crystallography Open Database"}, "values": {"conductivity_W_per_m_K": 0.44, "conductivity_by_axis_W_per_m_K": {"a": 0.4, "b": 0.4, "c": 0.51}, "isotopically_pure_conductivity_W_per_m_K": 0.44, "conductivity_in_100_nm_grains_W_per_m_K": 0.41, "conductivity_by_axis_within_one_100_nm_grain_W_per_m_K": {"a": 0.37, "b": 0.37, "c": 0.48}, "frequency_below_which_heat_is_carried_in_100_nm_grains_cm-1": {"50%": 30, "90%": 211}, "percent_of_heat_by_the_lowest_three_branches_in_100_nm_grains": 58, "lattice_thermal_diffusivity_mm2_per_s": 0.27, "isochoric_heat_capacity_MJ_per_m3_K": 1.63, "heat_carriers": {"median_free_path_nm": 6.3, "median_speed_km_per_s": 1.6, "median_lifetime_ps": 3.9, "percent_of_heat_capacity_that_carries_half_the_heat": 0.54}, "frequency_below_which_heat_is_carried_cm-1": {"50%": 27, "90%": 211}, "percent_of_heat_by_frequency_cm-1": {"0 to 25": 42, "25 to 50": 24, "50 to 75": 7, "75 to 100": 2, "100 to 125": 2, "125 to 150": 3, "150 to 175": 4, "175 to 200": 5, "200 to 225": 5, "225 to 250": 2, "over 250": 4}, "percent_of_heat_by_branch": {"1": 26, "2": 22, "3": 15, "4": 2, "5": 1, "6": 1, "7 to 78": 33}, "modes_that_carry_the_most_heat": [{"branch": 1, "at": "q = (1/5, 0, 0)", "equivalent_wavevectors": 4, "frequency_cm-1": 11, "speed_km_per_s": 1.9, "lifetime_ps": 28, "percent_of_heat": 7.3}, {"branch": 2, "at": "q = (1/5, 0, 0)", "equivalent_wavevectors": 4, "frequency_cm-1": 12, "speed_km_per_s": 2.0, "lifetime_ps": 21, "percent_of_heat": 6.0}, {"branch": 1, "at": "q = (1/5, 0, 1/5)", "equivalent_wavevectors": 8, "frequency_cm-1": 16, "speed_km_per_s": 1.6, "lifetime_ps": 12, "percent_of_heat": 4.5}, {"branch": 3, "at": "q = (1/5, 0, 0)", "equivalent_wavevectors": 4, "frequency_cm-1": 20, "speed_km_per_s": 3.1, "lifetime_ps": 5.1, "percent_of_heat": 3.6}, {"branch": 2, "at": "q = (1/5, 0, 1/5)", "equivalent_wavevectors": 8, "frequency_cm-1": 21, "speed_km_per_s": 2.1, "lifetime_ps": 5.2, "percent_of_heat": 3.2}, {"branch": 3, "at": "q = (0, 0, 1/5)", "equivalent_wavevectors": 2, "frequency_cm-1": 27, "speed_km_per_s": 2.8, "lifetime_ps": 7.8, "percent_of_heat": 2.8}, {"branch": 3, "at": "q = (1/5, 1/5, 0)", "equivalent_wavevectors": 4, "frequency_cm-1": 26, "speed_km_per_s": 2.7, "lifetime_ps": 5.3, "percent_of_heat": 2.5}, {"branch": 1, "at": "q = (1/5, 1/5, 0)", "equivalent_wavevectors": 4, "frequency_cm-1": 16, "speed_km_per_s": 1.8, "lifetime_ps": 12, "percent_of_heat": 2.4}], "heat_capacity_weighted_anharmonic_linewidth_percent_of_frequency": 6.1, "that_linewidth_without_four_phonon_scattering_percent": 3.2, "cubic_forces_at_classical_thermal_displacements_percent_of_harmonic": 24, "four_phonon_percent_of_heat_carrying_phonons_scattering": 26, "tunnelling_percent_of_conductivity": 45}, "ground_state": {"method": "r²SCAN+rVV10", "program": "dft", "energy_above_hull_meV_per_atom": 0, "magnetic_order": "none"}, "notes_on_the_results": {"notes": ["The conductivity would be 24% higher without four-phonon scattering, and unchanged in the relaxation-time approximation.", "Our own correction for the longest sound waves, which phono3py's mesh samples poorly, gives 9% of the conductivity.", "The grains' walls are taken to scatter every phonon. The conductivity in grains includes 0.20 W/(m K) of tunnelling, which was calculated again with the walls' scattering added to the modes' widths. The values by axis within one grain include tunnelling.", "Tunnelling isn't calculated again for the mean values without four-phonon scattering and with one isotope of each element, but is held at 0.20 W/(m K).", "By the fitted force constants, the lowest optical mode at Γ is 41 cm⁻¹, with 65% of its kinetic energy on Ba and 26% on Cl (14% on Cl4); and the lowest mode of the waves that double the cell, at q = (1/2, 0, 1/2), is 25 cm⁻¹, with 52% of its kinetic energy on Cl (21% on Cl4 and 14% on Cl3), 31% on Ba and 17% on Zr (13% on Zr2). Under 40 cm⁻¹ the fit can be off by tens of cm⁻¹, and can hide a weak instability. A mode can be low because its atoms are heavy, so these shares needn't show which atom is held most loosely.", "At 600 K its phonons are strongly damped. Heat then also shifts their frequencies, which is left out, and can change the value by a third or more.", "A separate calculation of its harmonic spectrum, by frozen waves, found no imaginary mode at its own wavevectors."]}, "run_times": {"this_property": ["Drawing of randomly displaced supercells: 2 s on 4 vCPUs (AMD EPYC).", "r²SCAN+rVV10 single point, 58 runs: from 16 s (78 atoms, 4 k-points) to 77 s (130 atoms, 2×2×2 k-mesh) on 16 vCPUs, summing to 30 min.", "r²SCAN DFPT permittivity and Born charges with their ground state (26 atoms, 32 k-points, further k-points of its own for the field's response): 51 s on 16 vCPUs (AMD EPYC).", "phono3py and FourPhonon, phonon Boltzmann transport with three-phonon scattering and randomly sampled four-phonon processes, after a fit of force constants to given forces (26 atoms, 250 three-phonon q-points): 11 min on 16 vCPUs (AMD EPYC).", "Together these used 11 vCPU-hours."]}}